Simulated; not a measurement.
{"formula": "FeAsP", "space_group": "Pmn2_1", "property": "phonon spectrum", "method": {"name": "harmonic phonons by finite displacements in r²SCAN", "program": "The DFT code for the forces and phonopy 4.13 for the interpolation, with our own scripts for the force constants and sums", "known_error": "In our tests of r²SCAN on insulators without moments, the highest optical frequency at Γ, without any longitudinal shift, was typically 1.3% from the measured one (91 crystals) and the entropy at 298 K 1.2% (62), with nine in ten within about 6 and 4%, but one soft polar mode was 30% too low."}, "notes": ["The force constants are from frozen waves at 9 distinct wavevectors, on a superlattice that is at least 11 Å across.", "The LO–TO splitting is from Born charges and ε∞ found by perturbation theory with r²SCAN.", "The optical frequencies at Γ are without the shift of the longitudinal modes.", "The sums over the modes are given whether or not the crystal survives to each temperature, and leave out anharmonicity and thermal expansion.", "An instability between the calculated wavevectors could be missed, as could a weak one to a uniform strain.", "The Debye temperature is that of a Debye spectrum with the same mean frequency, and can lie far from the usual one, which rests on the sound waves.", "The dispersion's lines are in the reciprocal axes of the conventional cell, and run from Γ up to the wave that doubles the primitive cell. A point with * is interpolated, which is least sure for the lowest branches, and can make a real mode imaginary. At ζ = 0 the longitudinal modes have their shift for that direction.", "Wavevectors q are in the reciprocal axes of the conventional cell.", "The remaining notes are on the crystal's structure and ground state.", "r²SCAN puts the magnetic metals Cr, Fe and Co too low in energy beside many of their compounds, so one that has been made can seem unstable, most of all where that element is among its competing phases."], "caution": "The crystal's structure or ground state is in some doubt; see the notes after the results.", "structure": {"cell": {"a": 2.796, "b": 5.808, "c": 5.088}, "sites": [["Fe", "2a", 0, 0.2355, 0], ["As", "2a", 0, 0.6192, 0.1627], ["P", "2a", 0, 0.8879, 0.8124]], "relaxed_in": "r²SCAN", "starting_structure": "a calculated one from the Open Quantum Materials Database"}, "values": {"has_imaginary_modes": false, "highest_frequency_cm-1": 478, "optical_frequencies_at_gamma_cm-1": [143, 184, 199, 220, 241, 266, 277, 284, 293, 302, 327, 367, 408, 413, 452], "highest_longitudinal_frequency_at_gamma_cm-1": 478, "frequencies_at_zone_boundary_cm-1": {"q = (0, 1/2, 0)": [97, 114, 130, 143, 167, 199, 200, 232, 241, 254, 265, 304, 330, 331, 375, 414, 430, 471], "q = (1/2, 0, 1/2)": [130, 130, 188, 188, 241, 241, 277, 277, 299, 299, 336, 336, 367, 367, 373, 373, 415, 415], "q = (0, 0, 1/2)": [131, 131, 154, 154, 200, 200, 201, 201, 246, 246, 288, 288, 318, 318, 400, 400, 459, 459], "q = (0, 1/2, 1/2)": [134, 134, 164, 164, 189, 189, 198, 198, 268, 268, 288, 288, 306, 306, 401, 401, 450, 450], "q = (1/2, 0, 0)": [152, 152, 223, 223, 228, 228, 283, 283, 298, 298, 326, 326, 357, 357, 375, 375, 419, 419], "q = (1/2, 1/2, 0)": [171, 171, 222, 222, 229, 229, 279, 279, 294, 294, 332, 332, 359, 359, 377, 377, 416, 416], "q = (1/2, 1/2, 1/2)": [171, 171, 182, 182, 228, 228, 269, 269, 289, 289, 337, 337, 374, 374, 380, 380, 415, 415]}, "dispersion_cm-1": {"(ζ, 0, 0)": {"ζ = 0": [0, 0, 0, 143, 195, 199, 220, 241, 266, 277, 284, 293, 327, 367, 408, 413, 416, 452], "ζ = 1/8*": [58, 75, 101, 165, 206, 210, 219, 258, 279, 284, 288, 293, 323, 366, 405, 408, 419, 446], "ζ = 1/4*": [104, 135, 177, 201, 210, 219, 243, 283, 284, 298, 301, 311, 322, 365, 397, 398, 421, 431], "ζ = 3/8*": [133, 160, 213, 215, 222, 229, 269, 288, 294, 297, 313, 330, 335, 365, 382, 388, 420, 421], "ζ = 1/2": [152, 152, 223, 223, 228, 228, 283, 283, 298, 298, 326, 326, 357, 357, 375, 375, 419, 419]}, "(0, ζ, 0)": {"ζ = 0": [0, 0, 0, 143, 184, 202, 220, 241, 266, 284, 289, 293, 302, 334, 367, 413, 414, 478], "ζ = 1/8*": [27, 39, 56, 141, 181, 198, 219, 241, 266, 276, 283, 301, 302, 336, 368, 413, 416, 477], "ζ = 1/4*": [54, 76, 108, 137, 175, 186, 218, 241, 265, 266, 268, 303, 312, 337, 371, 414, 422, 475], "ζ = 3/8*": [80, 108, 126, 149, 169, 174, 215, 241, 245, 257, 265, 304, 322, 335, 374, 414, 427, 472], "ζ = 1/2": [97, 114, 130, 143, 167, 199, 200, 232, 241, 254, 265, 304, 330, 331, 375, 414, 430, 471]}, "(0, 0, ζ)": {"ζ = 0": [0, 0, 0, 143, 184, 199, 222, 241, 266, 277, 290, 302, 304, 327, 369, 408, 452, 466], "ζ = 1/8*": [40, 44, 62, 143, 184, 200, 217, 238, 268, 277, 279, 301, 309, 325, 374, 407, 454, 465], "ζ = 1/4*": [78, 86, 120, 143, 186, 201, 204, 229, 261, 273, 276, 299, 315, 320, 385, 404, 456, 463], "ζ = 3/8*": [110, 123, 141, 163, 189, 190, 203, 215, 246, 264, 280, 294, 317, 318, 394, 402, 458, 461], "ζ = 1/2": [131, 131, 154, 154, 200, 200, 201, 201, 246, 246, 288, 288, 318, 318, 400, 400, 459, 459]}}, "density_of_states": {"bin_width_cm-1": 25, "percent_of_modes": [0, 0, 0, 1, 2, 6, 7, 8, 10, 6, 8, 10, 10, 5, 6, 8, 8, 4, 2, 0]}, "mean_frequency_cm-1": 281, "mean_frequency_by_element_cm-1": {"Fe": 289, "As": 211, "P": 344}, "debye_temperature_of_the_mean_frequency_K": 540, "widest_gap_cm-1": 0, "zero_point_energy_meV_per_atom": 52.3, "vibrational_free_energy_meV_per_atom": {"50 K": 52, "100 K": 51, "200 K": 42, "298 K": 25, "600 K": -68, "1000 K": -249}, "vibrational_entropy_J_per_K_mol_atoms": {"50 K": 0.6, "100 K": 3.9, "200 K": 13.1, "298 K": 20.9, "600 K": 36.9, "1000 K": 49.3}, "isochoric_heat_capacity_J_per_K_mol_atoms": {"50 K": 1.9, "100 K": 8.6, "200 K": 17.8, "298 K": 21.2, "600 K": 23.9, "1000 K": 24.6}, "isochoric_specific_heat_at_298_K_J_per_g_K": 0.393, "mean_on_site_force_constant_N_per_m": {"Fe": 293, "As": 217, "P": 230}, "rms_displacement_along_one_axis_at_298_K_Å": {"Fe": 0.05, "As": 0.057, "P": 0.058}, "rms_displacement_along_one_axis_at_0_K_Å": {"Fe": 0.034, "As": 0.034, "P": 0.042}, "rms_displacement_by_axis_at_298_K_Å": {"Fe": {"a": 0.05, "b": 0.051, "c": 0.051}, "As": {"a": 0.06, "b": 0.056, "c": 0.054}, "P": {"a": 0.063, "b": 0.057, "c": 0.055}}}, "ground_state": {"method": "r²SCAN", "program": "dft", "energy_above_hull_meV_per_atom": 31, "magnetic_order": "none"}, "notes_on_the_results": {"notes": ["The zone's boundary is listed only where a wave doubles the cell. The softest mode there has 81% of its kinetic energy on As and 16% on Fe, and moves the atoms mostly along a. As moves furthest.", "The spectrum has no gap wider than 6 cm⁻¹.", "The remaining notes are on the crystal's structure and ground state.", "In r²SCAN, a gap as narrow as this crystal's is often half the real one, or less."]}, "run_times": {"this_property": ["r²SCAN single point (6 atoms, 720 k-points): 12 s on 4 vCPUs (AMD EPYC).", "r²SCAN single point, 71 runs: from 8 s (6 atoms, 720 k-points) to 2.0 min (24 atoms, 180 k-points) on 16 vCPUs, summing to 32 min.", "r²SCAN DFPT permittivity and Born charges with their ground state (6 atoms, 480 k-points, further k-points of its own for the field's response): 22 s on 16 vCPUs (AMD EPYC).", "phonopy, phonon spectrum and thermal properties from given force constants (6 atoms): 2 s on 4 vCPUs (AMD EPYC).", "phonopy, phonon density of states from given force constants (6 atoms): 2 s on 4 vCPUs (AMD EPYC).", "phonopy, phonon dispersion from given force constants (6 atoms): 2 s on 4 vCPUs (AMD EPYC).", "Together these used 8.8 vCPU-hours."]}}